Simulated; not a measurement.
{"defect": "interstitial H", "place": "3.5 Å into the amorphous Al₂O₃ from interface 2, the lower As-terminated (001) face of GaAs under Al₂O₃", "stack": "Al₂O₃ on As-terminated GaAs(001)", "series": ["interstitial H in a stack of Al₂O₃ on As-terminated GaAs(001), by its depth at interface 2, the lower As-terminated (001) face of GaAs under Al₂O₃"], "model": "The clean cell has 242 atoms and is 11.3 × 11.3 Å in the plane. It repeats 19 Å of GaAs and 12 Å of amorphous Al₂O₃, with no vacuum. The cell is a periodic stack of 19 Å of GaAs(001), at its own r²SCAN lattice in the plane, and 12 Å of amorphous Al₂O₃, of about 3.1 g/cm³. The channel's two faces have 12 As–Al and 4 As–H bonds, and 4 As–As between their own atoms. The film has just enough oxygen to close every shell. The learned potentials NEP89 and PET-MAD melted the film and cooled it over about 110 ps, with restraints that kept the faces' chosen bonds, the layers and a small dipole, and kept it from crystallising. It was chosen from several such quenches for a clean gap and a weak field in the channel, in r²SCAN. r²SCAN made and undid 24 defects in it, to let it settle, and relaxed its atoms and its period. A real interface has many local structures, and this is only one model. Its faces' As was allowed to bond to the film's metal but not to O, which sets a large dipole. Eight As atoms there are threefold. In HSE06 the film's bands, and probably its defects' levels with them, lie 1.0 eV lower against the channel than on a cation-terminated (001) face, and the barrier for electrons is 0.4 eV in place of 1.4. Measured barriers are nearer the latter.", "method": "Plane-wave PAW DFT in our DFT code, with waves that fade out about a cutoff of 510 eV and end at 561, the one k-point (¼, ¼, ¼) and 0.01 eV of Gaussian smearing. The meta-GGA r²SCAN and the screened hybrid HSE06 each relaxed all the atoms, at a fixed lattice. The learned potential PET-MAD, which knows no charge, relaxed 74 starts near this site and proposed 24 forms. Rough neutral single points, and then the relaxed states' orbitals, suggested which charges could be stable with the Fermi level between about -1.6 and 1.7 eV on HSE06's scale below. No charge past ±4 was tried, nor past ±2 in a cell that differs from the clean one only by an O atom or an added H. r²SCAN relaxed the likeliest forms, and some that were built by rule, with the charge +1, 0 or −1. In each charge that it held, it also relaxed any new form among the lowest two that another learned potential found from those forms and 32 or more distortions. That search had two rounds, whose starts and forms are counted together, repeats included. The second had more and other distortions, and handed up to twice as many forms to r²SCAN. HSE06 relaxed the lowest of them and further starts, with the charge +1 or −1. Each charge's lowest state was then solved again, in every functional, with a free spin and a search for lower electronic states. A charge counts only if it stays at the defect. Its periodic images are removed by this study's own solution of Komsa and Pasquarello's model, with a Gaussian charge and a fitted dipole between layers of calculated permittivity, lined up at the far atoms. As a check, HSE06 relaxed each state again in a cell of twice the area, without that search. A layer's band edges are calculated apart, in the same functional on a k-mesh, and lined up by the potential at its inner atoms. They are the bulk material's, and lack a thin layer's confinement, though a monolayer's are those of the lone sheet. A crystal's have r²SCAN's shift from spin–orbit coupling, which nothing else has, and a glass's lie in the tails of its bands. No energy has vibrations or temperature.", "known_errors": "Against 10 measured levels of dangling bonds at Si and SiC under SiO₂, HSE06 was 0.58 eV off on average (28% of the gap). That failed our check, as it did no better between like cases than predicting no change. On Si its +1/0 levels were on average 0.31 eV too low (28%), and its 0/−1 levels 0.13 eV too high (12%). On SiC those of a C adatom over a second-layer C, which may not be the measured centre, were 2.01 eV too high (62%). Against 46 measured levels of main-group defects in bulk crystals, placed in the middle of such stacks' channels, HSE06 gave a value for 43, and was 0.13 eV off on average (7% of the gap). That missed our marks, but beat predicting no change between like cases. Against 24 measured levels of transition metals placed likewise, HSE06 was 0.18 eV off on average (13% of the gap). That passed our check. Against 9 measured levels in insulators, which are less surely assigned, HSE06 gave a value for 7, and was 0.54 eV off on average (8% of the insulator's calculated gap), mostly too low. That missed our marks, but beat predicting no change between like cases. Against 36 measured valence offsets at insulators, HSE06 was 0.73 eV off on average (36% of their size), mostly too low. That missed our marks, but beat predicting no change between like cases. HSE06's isotropic hyperfine couplings were a median of 22% from 9 measured ones. That missed our marks, but beat predicting no change between like cases. This stack's HSE06 barrier for holes from GaAs into amorphous Al₂O₃, as a mean over its interfaces, is 1.01 eV (36%) over the median of 3 laboratories' measurements, which span 0.7 eV. This stack's HSE06 barrier for electrons from the valence edge of GaAs into amorphous Al₂O₃, as a mean over its interfaces, is 1.87 eV (54%) under the median of 2 laboratories' measurements. A 4×4 k-mesh moved r²SCAN's formation energies of seven defects by up to 0.03 eV (about 1%) in a stack on Si that is 12 Å wide, and a Si vacancy's by 0.18 eV (about 5%) in one of 11 Å. The search for forms had one round unless the method says two, and it can miss a lower one, above all in a glass. After one round, a harder search put some charge over 0.1 eV lower in r²SCAN in 18 of 70 random defects, by 0.55 eV on average (19% of those formation energies) and up to 1.3. After two, a third round did so in 8 of 50 others, by 0.47 eV on average (23% of those formation energies) and up to 1.0. A state with fewer than two unpaired electrons had our DFT code's light search for lower electronic states, and its standard one lowered none of 180 such states. In 139 defects, VASP's r²SCAN levels on the same structures differed by 0.02 eV on average (0.8% of the first layer's HSE06 gap).", "notes": ["The defect may have further levels in its own layer's wider gap, since a charge whose orbital lies in the bands of GaAs can't be kept on it here.", "At a level outside the gap of GaAs, one of the two charges would in time give its carrier to those bands. It stays at the defect here, since this thin cell's gap is wider or its own atoms hold it."], "conventions": "Edges, levels and orbitals count from each functional's own valence edge of GaAs, where that layer comes nearest to the defect. A formation energy has the Fermi level there, and exchanges atoms with H₂ molecules. Atoms keep their numbers in the clean stack. The near atoms' places count from the defect's centre, with z across the layers. Each is at its periodic image nearest that, so a bond may cross the cell's edge. An IAO charge is an atom's charge in our DFT code's intrinsic atomic orbitals. A distortion includes any shift of whole layers against each other, which so small a cell can exaggerate.", "band_edges_eV": {"HSE06": {"GaAs": {"valence": 0.0, "conduction": 1.25}, "amorphous Al₂O₃": {"valence": -3.69, "conduction": 1.74}}, "HISS": {"GaAs": {"valence": 0.0, "conduction": 1.62}, "amorphous Al₂O₃": {"valence": -4.27, "conduction": 2.24}}, "TASK": {"GaAs": {"valence": 0.0, "conduction": 1.56}, "amorphous Al₂O₃": {"valence": -3.41, "conduction": 2.71}}, "r²SCAN": {"GaAs": {"valence": 0.0, "conduction": 0.85}, "amorphous Al₂O₃": {"valence": -3.1, "conduction": 1.27}}, "G₀W₀ from HSE06, in the bulk crystal, on HSE06's scale, with no like correction to the defect's levels": {"known_error": "G₀W₀'s edges aren't shown to be better than the hybrids'. It has no vertex terms or vibrations, its gap of Si is 1.41 eV, or 26% over the 1.12 measured at room temperature, and a start from r²SCAN made seven crystals' gaps 6 to 15% narrower.", "GaAs": {"valence": -0.58, "conduction": 0.91}}}, "lowest held charges as the Fermi level rises through the gap of GaAs": {"HSE06": ["−1"], "HISS": ["−1"], "TASK": ["−1"], "r²SCAN": ["−1"]}, "charge_transition_levels": [{"charges": "+1/−1", "eV": {"HSE06": -0.23, "HISS": -0.1, "TASK": -0.54, "r²SCAN": -0.55}, "against GaAs": {"under the valence edge": ["HSE06", "HISS", "TASK", "r²SCAN"]}, "in_HSE06": {"both_charges_can_be_the_lowest": true, "mass_weighted_distortion_angstrom_root_u": 12.5, "note": "The two charges differ in their bonds, so the distortion and any relaxation energy include that rebonding, which may have a barrier.", "from the edges of GaAs, eV": {"over_valence": -0.23, "under_conduction": 1.48}, "from the edges of amorphous Al₂O₃, eV": {"over_valence": 3.47, "under_conduction": 1.97}, "eV in a cell of twice the area": -0.22}}], "charge_states": [{"charge": "+1", "formation_energy_eV": {"HSE06": 0.75, "HISS": 0.67, "r²SCAN": 1.05}, "in_HSE06": {"net_spin_moment_mu_B": 0, "atoms": [{"atom": "H243", "bonds_angstrom": {"O236": 0.964}, "iao_charge": 0.41}], "new_bonds_angstrom": {"O236–H243": 0.96}, "largest_move_of_a_host_atom_angstrom": {"within 5 Å": 0.22, "beyond": 0.12}, "included_correction_for_periodic_images_eV": 0.08, "near_atoms_angstrom": {"H243": [0.0, 0.0, 0.0], "O236": [-0.6, -0.47, -0.59], "Al217": [-2.14, 0.47, -0.87], "Al163": [-0.06, -2.32, -0.5], "O143": [0.83, -0.74, 2.13], "O157": [1.71, -1.78, -0.28], "O147": [-1.63, 2.05, -0.24], "O125": [-1.89, 0.25, 1.85], "O222": [1.45, 0.28, -2.21], "Al154": [-0.92, -1.17, 2.43], "Al191": [-0.16, -0.54, -2.8], "O148": [-0.99, -2.46, 1.15], "O227": [0.03, 2.15, 2.06], "Al185": [1.31, 0.96, 2.55], "O233": [2.59, 1.1, 1.25], "Al113": [2.7, -0.75, -1.4], "Al221": [-1.86, 2.07, 1.56]}}, "change of HSE06's formation energy in a cell of twice the area, eV": -0.02, "higher_forms_without_the_electronic_search": {"r²SCAN": [{"eV_higher": 0.57, "net_spin_moment_mu_B": 0, "new_bonds_angstrom": {"O147–H243": 0.97, "Al174–O228": 2.09}}, {"eV_higher": 0.6, "net_spin_moment_mu_B": 0, "new_bonds_angstrom": {"O227–H243": 0.98}, "broken_bonds_angstrom": {"Al180–O194": 2.75, "O215–Al223": 2.66, "Al221–O227": 2.44}}, {"eV_higher": 1.1, "net_spin_moment_mu_B": 0, "new_bonds_angstrom": {"O227–H243": 1.05}, "broken_bonds_angstrom": {"Al180–O194": 2.81, "O215–Al223": 2.67, "Al221–O227": 2.68}}]}}, {"charge": "−1", "formation_energy_eV": {"HSE06": 0.3, "HISS": 0.47, "r²SCAN": -0.05}, "in_HSE06": {"net_spin_moment_mu_B": 0, "atoms": [{"atom": "H243", "bonds_angstrom": {"Al169": 1.612}, "iao_charge": -0.26}, {"atom": "O132", "bonds_angstrom": {"Al141": 1.707, "Al231": 1.765}, "bond_angles_degrees": [130.7], "iao_charge": -0.94, "iao_charge_in_the_clean_stack": -0.92}, {"atom": "Al174", "bonds_angstrom": {"O147": 1.759, "O175": 1.761, "O205": 1.768, "O203": 1.897}, "bond_angles_degrees": [93.5, 102.7, 105.3, 107.9, 108.7, 135.5], "iao_charge": 1.34, "iao_charge_in_the_clean_stack": 1.34}, {"atom": "O148", "bonds_angstrom": {"Al154": 1.777, "Al209": 1.811, "Al163": 1.89}, "bond_angles_degrees": [98.9, 123.2, 124.7], "iao_charge": -0.89, "iao_charge_in_the_clean_stack": -0.86}, {"atom": "Al214", "bonds_angstrom": {"O196": 1.76, "O177": 1.804, "O225": 1.807, "O158": 1.811}, "bond_angles_degrees": [91.3, 92.5, 92.6, 106.3, 117.2, 144.5], "iao_charge": 1.32, "iao_charge_in_the_clean_stack": 1.32}, {"atom": "O150", "bonds_angstrom": {"Al173": 1.78, "Al211": 1.835, "Al117": 1.95}, "bond_angles_degrees": [115.8, 117.3, 126.2], "iao_charge": -0.89, "iao_charge_in_the_clean_stack": -0.91}, {"atom": "Al169", "bonds_angstrom": {"H243": 1.612, "O120": 1.745, "O198": 1.836, "O233": 1.912, "O200": 2.141}, "iao_charge": 1.17, "iao_charge_in_the_clean_stack": 1.36}, {"atom": "O172", "bonds_angstrom": {"Al128": 1.691, "Al191": 1.745}, "bond_angles_degrees": [165.6], "iao_charge": -0.95, "iao_charge_in_the_clean_stack": -0.91}], "new_bonds_angstrom": {"Al117–O150": 1.95, "Al169–O200": 2.14, "Al169–H243": 1.61}, "broken_bonds_angstrom": {"O132–Al174": 2.87, "O148–Al214": 2.71, "O150–Al169": 3.02, "O172–Al190": 2.8, "Al180–O225": 2.47}, "largest_move_of_a_host_atom_angstrom": {"within 5 Å": 1.1, "beyond": 0.48}, "included_correction_for_periodic_images_eV": 0.06, "near_atoms_angstrom": {"O236": [-0.55, -0.67, -0.76], "Al217": [-2.02, 0.23, -0.76], "Al163": [0.06, -2.31, -0.5], "O147": [-1.62, 1.9, -0.23], "O143": [0.94, -0.77, 2.24], "O125": [-1.88, 0.11, 1.79], "O157": [1.86, -1.83, -0.26], "Al191": [-0.13, -0.6, -2.63], "O222": [1.55, 0.27, -2.2], "Al154": [-0.79, -1.19, 2.4], "O148": [-0.77, -2.49, 1.19], "O233": [2.32, 1.35, 1.04], "Al185": [1.32, 0.96, 2.46], "O227": [-0.12, 2.01, 2.35], "Al221": [-1.82, 1.98, 1.58], "Al113": [2.76, -0.68, -1.31], "H243": [0.33, 3.24, 0.33], "O205": [0.2, 2.54, -2.35], "Al174": [-1.13, 3.15, -1.36], "Al169": [1.94, 3.11, 0.41], "O120": [2.73, 2.84, -1.12], "Al117": [4.02, 0.62, 1.14], "O172": [0.03, -0.78, -4.36], "Al209": [-0.33, -4.21, 1.53], "O203": [-2.69, 2.95, -2.43], "O196": [-3.91, -1.82, 1.97], "O177": [-3.14, -3.6, -0.38], "O198": [2.1, 3.8, 2.11], "Al214": [-3.31, -3.38, 1.41], "O175": [-0.77, 4.87, -1.25], "O150": [4.65, 2.42, 1.55], "O158": [-2.17, -4.74, 1.77], "Al231": [-2.06, -5.03, -0.93], "O200": [1.97, 5.19, -0.12], "Al173": [-5.05, 2.82, 0.97], "Al141": [-4.02, 3.94, -1.67], "Al211": [3.84, 3.62, 2.68], "O132": [-3.2, 5.0, -0.61], "Al128": [-0.23, -0.9, -6.02], "O225": [-4.97, -4.1, 1.38]}}, "change of HSE06's formation energy in a cell of twice the area, eV": 0.0, "higher_forms_without_the_electronic_search": {"r²SCAN": [{"eV_higher": 0.44, "net_spin_moment_mu_B": 0, "new_bonds_angstrom": {"Al169–H243": 1.91, "Al174–H243": 1.64}, "broken_bonds_angstrom": {"O132–Al174": 3.22, "Al174–O203": 3.22}}, {"eV_higher": 0.75, "net_spin_moment_mu_B": 0, "new_bonds_angstrom": {"Al169–H243": 1.77, "Al207–H243": 1.85}, "broken_bonds_angstrom": {"O109–Al207": 3.41, "Al165–O186": 2.55}}, {"eV_higher": 2.07, "net_spin_moment_mu_B": 0, "new_bonds_angstrom": {"Al113–O199": 1.89, "Al124–O232": 1.9, "Al163–H243": 1.78, "Al217–H243": 1.77}, "broken_bonds_angstrom": {"O132–Al174": 2.76, "Al163–O199": 2.7, "Al180–O215": 2.38, "Al191–O232": 3.06}}]}}], "charges_tried_and_not_held": {"r²SCAN": {"0": "the charge or a change of bonds went elsewhere in the stack"}}, "agreement_of_the_functionals": {"formation_energies_of_one_sign": "1 of 2"}, "run_times": ["r²SCAN relaxation in our DFT code, 25 runs (242 to 243 atoms): 146 to 739 s each on 16 vCPUs (AMD EPYC, AMD EPYC 9755, Intel Xeon, Intel Xeon 6975P-C).", "search of the defect's forms with the learned potential PET-MAD, 2 runs (243 atoms): 510 to 580 s each on 16 vCPUs (AMD EPYC).", "r²SCAN single point with a search for lower states in our DFT code, 4 runs (242 to 243 atoms): 100 to 176 s each on 32 vCPUs (AMD EPYC).", "r²SCAN rough single points on the proposed forms in our DFT code, 3 runs (243 atoms): 153 to 287 s each on 16 vCPUs (AMD EPYC, Intel Xeon).", "relaxations with a learned potential, and not DFT, 4 runs (243 atoms): 11 to 18 s each on one shared H100.", "HSE06 relaxation in our DFT code, 2 runs (242 to 484 atoms): 32 to 51 s each on one H200.", "HSE06 single point with a search for lower states in our DFT code (242 atoms): 48 s on one H200.", "HSE06 relaxation in our DFT code, 2 runs (243 atoms): 274 to 308 s each on 32 vCPUs (AMD EPYC).", "HSE06 single point with a search for lower states in our DFT code, 2 runs (243 atoms): 900 to 1,546 s each on 32 vCPUs (AMD EPYC, Intel Xeon).", "HISS single point with a search for lower states in our DFT code, 2 runs (243 atoms): 1,106 to 1,223 s each on 32 vCPUs (AMD EPYC, Intel Xeon).", "HISS single point with a search for lower states in our DFT code (242 atoms): 74 s on one H200.", "TASK single point with a search for lower states in our DFT code, 3 runs (242 to 243 atoms): 99 to 123 s each on 32 vCPUs (AMD EPYC).", "HSE06 relaxation in our DFT code, 2 runs (485 atoms): 52 to 71 s each on one H100."]}